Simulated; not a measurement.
{"material": "amorphous SiO₂/largely crystalline HfO₂ with an oxide layer of 75% B and 25% Ti", "family": "dipole layers between amorphous silica and largely crystalline hafnia", "design": {"dopant": "B", "codopant": "Ti", "share": 25}, "added_cations_1e14_per_cm2": {"B": 5.44, "Ti": 1.81}, "method": "Learned potentials made this structure. NEP89 quenched the two films, and PET-MAD relaxed them, and then, with every mass set to 25 u, melted the middle of the stack at 5000 K, held it at 3200 K for 4.5 ps, cooled it to 1400 K in 9 ps and then to 100 K, and relaxed it. r²SCAN at 500 eV (PAW, Γ point, dipole correction) then relaxed it for up to 12 steps, towards 0.12 eV/Å. Atoms tagged 0 stayed where the potentials put them, and those tagged 2 moved as one body. The undoped stacks' and crystalline oxides' values were calculated beforehand in the DFT code, with the same PAW files. A threshold shift is the vacuum step of a blank, which is the same stack with a layer of HfO₂, less this stack's.", "check_against_measurements": "This method missed its check: for six elements, differences between mean shifts were 0.32 V off, where 0.25 was allowed and predicting no change gives 0.44. That supports a large change's direction, and not its size. The other quantities are unchecked. No measured shift was compared for B. Measured with Ti alone, in other stacks: about +0.25 V for 1 nm of its oxide (Maeng et al., Applied Physics Letters 96, 082905, 2010).", "limits": "There is no silicon channel, gate metal or fixed charge, and the layer was put at the interface by hand. The potentials have no explicit long-range electrostatics. PET-MAD's energies favour large dipoles more than r²SCAN's do, so it probably exaggerates differences between layers. The slab's free faces can set its gap. The melt's height is fixed by an assumed volume for each oxide, which the added thickness mostly repeats.", "note": "This is one small glass. Its step scatters from glass to glass by 0.6 to 1.2 V, depending on the layer, so only the mean of many is a prediction. A state's shares are as the DFT code divides it among the atoms, and another division would give other shares.", "zero_of_the_shifts": "The blank only adds HfO₂ to HfO₂, which should shift nothing, yet its vacuum step lies 0.26 ± 0.05 V from that of the stack with no layer, for an unknown cause. So the zero of these shifts is unsure by about that much, and those from the blank were mostly more negative than the measured ones. This layer's mean shift is negative from the blank and positive from the stack with no layer, so the calculation doesn't show which way it moves a threshold.", "threshold_shift_of_all_cells_V": {"mean": -0.088, "standard_error": 0.072, "cells": 128, "mean_from_the_stack_with_no_layer": 0.177}, "r2SCAN": {"vacuum_step_hafnia_less_silica_eV": -1.981, "slab_gap_eV": 3.79, "highest_filled_state_shares": {"O": 0.94, "Si": 0.0, "Hf": 0.05, "Ti": 0.0, "B": 0.0}, "lowest_empty_state_shares": {"O": 0.39, "Si": 0.0, "Hf": 0.6, "Ti": 0.02, "B": 0.0}, "threshold_shift_V": 0.286, "largest_force_left_eV_per_angstrom": 0.037, "dopants": {"B": {"effective_coordination_number": 2.97, "oxygen_bond_angstrom": 1.37, "share_of_its_oxygens_on_Si": 0.44, "share_of_its_oxygens_on_Hf": 0.38}, "Ti": {"effective_coordination_number": 3.97, "oxygen_bond_angstrom": 1.822, "share_of_its_oxygens_on_Si": 0.25, "share_of_its_oxygens_on_Hf": 0.5}}, "Si_O_Si_bridges": 41, "oxygens_on_one_Si": 14, "O_O_bonds": 0}, "structure_from_the_learned_potentials": {"cell_angstrom": [10.5, 10.5, 29.0], "elements": "O O O O O Si Si O O O O O O O Si O O Si O O O Si Si Si Si O O Si O O O Si O Si O O O O O O O Si O O O Si O Si O O Si Si O O Si O Si O O Si Si O O O Si O Si O O Si O Si O O O O Hf Hf O Hf Hf O O O O O O O O Hf O O Hf Hf O Hf O Hf Hf O O O Hf O Hf Hf O Hf O Hf O O O O Hf O Hf Hf O Hf O Hf O Hf O O O O O O O O O O O O O O O Hf Hf Hf O O Ti B B O O O O O B O O O B O Ti O B B O O O", "tags": "000100001100000111100001011101001111100100100110101111101101001110011110211212212211111222212122211111211222112122121222111211122212112221212112111111111111111111111", "positions_angstrom": [[8.595, 2.858, 5.368], [7.49, 2.323, 7.678], [4.572, 2.184, 7.962], [5.838, 10.106, 17.04], [8.938, 7.068, 8.619], [7.246, 3.088, 6.269], [4.482, 1.883, 6.373], [7.182, 4.684, 6.551], [7.103, 3.238, 12.626], [4.837, 0.02, 9.592], [0.291, 10.341, 8.032], [3.583, 8.041, 5.916], [9.866, 8.601, 6.326], [5.073, 6.066, 6.48], [10.054, 2.414, 5.97], [1.092, 4.667, 17.256], [2.483, 6.678, 11.877], [4.678, 1.647, 9.519], [2.484, 10.09, 10.626], [5.875, 2.416, 5.689], [7.478, 7.368, 6.518], [3.532, 6.531, 6.52], [8.811, 2.454, 8.6], [4.287, 9.82, 17.357], [6.568, 6.095, 7.054], [8.574, 4.136, 8.985], [0.713, 1.591, 10.95], [3.45, 2.133, 13.814], [2.935, 6.519, 8.04], [3.562, 5.214, 10.045], [10.207, 0.818, 5.632], [3.209, 9.513, 6.503], [5.088, 6.325, 11.957], [9.877, 8.96, 11.916], [3.228, 2.043, 10.172], [2.528, 1.419, 12.671], [8.932, 1.162, 9.514], [2.65, 5.409, 5.706], [6.499, 6.269, 8.675], [5.815, 2.188, 10.575], [4.184, 0.282, 6.128], [2.167, 3.931, 6.247], [1.056, 5.857, 9.792], [8.343, 9.506, 8.145], [10.048, 2.59, 7.58], [8.128, 5.717, 9.302], [4.877, 2.201, 13.118], [9.527, 10.202, 9.042], [0.343, 5.049, 12.134], [0.786, 3.398, 5.544], [3.842, 6.545, 10.969], [2.255, 1.139, 11.095], [9.916, 9.504, 10.405], [4.037, 7.976, 10.204], [0.989, 6.306, 11.383], [2.064, 4.099, 7.882], [3.626, 9.429, 9.639], [5.88, 8.795, 13.443], [1.741, 9.798, 5.908], [9.286, 4.602, 11.96], [8.673, 8.107, 7.35], [3.147, 9.31, 8.106], [0.012, 7.508, 11.761], [6.766, 7.721, 16.325], [7.227, 9.727, 13.352], [3.262, 2.797, 5.842], [2.335, 5.307, 8.952], [8.452, 5.617, 10.928], [6.864, 0.586, 12.516], [6.169, 2.009, 12.18], [0.336, 9.79, 12.943], [0.245, 10.005, 6.442], [3.954, 2.702, 23.566], [4.924, 2.479, 19.942], [4.185, 8.318, 17.983], [1.512, 2.701, 23.626], [9.472, 1.078, 19.454], [2.662, 4.451, 23.2], [9.162, 7.95, 21.612], [1.096, 9.674, 18.016], [0.073, 6.2, 22.102], [9.202, 9.706, 23.562], [3.999, 0.766, 18.093], [9.94, 6.422, 17.346], [7.846, 9.992, 14.826], [5.403, 10.037, 19.998], [10.398, 1.608, 13.224], [9.202, 2.705, 23.564], [6.76, 2.703, 23.619], [2.66, 0.95, 23.2], [6.441, 0.953, 21.801], [6.347, 4.514, 18.838], [7.908, 4.452, 23.193], [4.287, 4.426, 19.272], [1.512, 9.699, 23.625], [0.075, 2.702, 22.096], [9.164, 0.959, 21.608], [1.076, 4.491, 19.224], [3.024, 1.19, 19.748], [5.033, 6.443, 19.834], [2.634, 5.748, 19.602], [9.857, 9.177, 17.229], [2.661, 7.949, 23.202], [6.103, 2.347, 17.306], [2.941, 5.148, 15.685], [5.323, 6.203, 22.092], [6.437, 4.453, 21.802], [7.908, 7.952, 23.194], [7.722, 8.331, 18.538], [6.169, 1.053, 18.9], [3.914, 0.953, 21.614], [3.48, 0.978, 14.991], [6.761, 6.203, 23.617], [3.954, 9.705, 23.571], [9.6, 7.569, 19.008], [3.912, 7.957, 21.615], [3.146, 7.74, 19.625], [7.911, 0.953, 23.191], [1.19, 0.952, 21.81], [0.076, 9.7, 22.095], [2.74, 9.843, 16.475], [8.195, 4.118, 19.7], [2.548, 3.146, 19.471], [5.324, 2.702, 22.093], [7.646, 2.192, 19.9], [9.478, 3.039, 11.502], [10.252, 2.981, 19.982], [1.188, 4.453, 21.814], [1.514, 6.2, 23.632], [3.957, 6.203, 23.568], [2.5, 9.73, 19.709], [6.762, 9.703, 23.62], [8.72, 4.624, 13.477], [0.934, 1.072, 18.63], [9.159, 4.459, 21.609], [3.91, 4.457, 21.612], [9.202, 6.202, 23.573], [10.15, 9.653, 19.851], [1.189, 7.947, 21.813], [6.504, 6.708, 18.394], [5.323, 9.704, 22.096], [7.846, 9.476, 16.757], [8.086, 0.515, 18.114], [6.439, 7.954, 21.803], [5.384, 7.036, 13.604], [10.354, 2.08, 11.911], [0.534, 5.887, 16.75], [8.061, 6.173, 19.502], [7.422, 3.359, 15.022], [6.848, 6.303, 14.374], [2.979, 3.522, 14.482], [1.162, 0.314, 14.904], [0.493, 0.434, 13.663], [8.368, 8.941, 12.473], [10.482, 5.978, 20.04], [3.958, 4.838, 17.352], [7.719, 3.73, 13.76], [8.72, 3.632, 17.843], [7.191, 3.612, 16.829], [1.316, 6.352, 15.736], [2.438, 0.231, 15.39], [6.858, 6.511, 15.708], [1.293, 7.817, 18.695], [4.088, 6.465, 14.732], [6.785, 5.514, 16.644]]}, "structure_after_r2SCAN": {"cell_angstrom": [10.5, 10.5, 29.0], "elements": "O O O O O Si Si O O O O O O O Si O O Si O O O Si Si Si Si O O Si O O O Si O Si O O O O O O O Si O O O Si O Si O O Si Si O O Si O Si O O Si Si O O O Si O Si O O Si O Si O O O O Hf Hf O Hf Hf O O O O O O O O Hf O O Hf Hf O Hf O Hf Hf O O O Hf O Hf Hf O Hf O Hf O O O O Hf O Hf Hf O Hf O Hf O Hf O O O O O O O O O O O O O O O Hf Hf Hf O O Ti B B O O O O O B O O O B O Ti O B B O O O", "tags": "000100001100000111100001011101001111100100100110101111101101001110011110211212212211111222212122211111211222112122121222111211122212112221212112111111111111111111111", "positions_angstrom": [[8.595, 2.858, 5.368], [7.49, 2.323, 7.678], [4.572, 2.184, 7.962], [5.601, 10.071, 16.742], [8.938, 7.068, 8.619], [7.246, 3.088, 6.269], [4.482, 1.883, 6.373], [7.182, 4.684, 6.551], [7.069, 3.303, 12.439], [4.831, 0.023, 9.605], [0.291, 10.341, 8.032], [3.583, 8.041, 5.916], [9.866, 8.601, 6.326], [5.073, 6.066, 6.48], [10.054, 2.414, 5.97], [0.873, 4.72, 16.878], [2.482, 6.713, 11.823], [4.626, 1.642, 9.487], [2.474, 10.041, 10.617], [5.875, 2.416, 5.689], [7.478, 7.368, 6.518], [3.532, 6.531, 6.52], [8.811, 2.454, 8.6], [4.078, 9.758, 17.114], [6.568, 6.095, 7.054], [8.56, 4.144, 8.965], [0.661, 1.532, 10.858], [3.368, 2.188, 13.697], [2.935, 6.519, 8.04], [3.552, 5.181, 10.034], [10.207, 0.818, 5.632], [3.209, 9.513, 6.503], [5.088, 6.284, 11.869], [9.805, 8.943, 11.868], [3.152, 2.003, 10.09], [2.471, 1.42, 12.581], [8.916, 1.154, 9.51], [2.65, 5.409, 5.706], [6.499, 6.269, 8.675], [5.725, 2.282, 10.492], [4.184, 0.282, 6.128], [2.167, 3.931, 6.247], [1.053, 5.882, 9.773], [8.343, 9.506, 8.145], [10.048, 2.59, 7.58], [8.122, 5.72, 9.282], [4.826, 2.278, 13.058], [9.527, 10.202, 9.042], [0.36, 5.06, 12.11], [0.786, 3.398, 5.544], [3.834, 6.538, 10.91], [2.201, 1.096, 11.02], [9.962, 9.48, 10.369], [4.069, 7.963, 10.161], [0.98, 6.334, 11.36], [2.064, 4.099, 7.882], [3.633, 9.418, 9.63], [5.748, 8.857, 13.21], [1.741, 9.798, 5.908], [9.306, 4.618, 11.893], [8.673, 8.107, 7.35], [3.147, 9.31, 8.106], [-0.019, 7.505, 11.778], [6.544, 7.711, 15.989], [7.103, 9.766, 13.117], [3.262, 2.797, 5.842], [2.335, 5.307, 8.952], [8.461, 5.646, 10.902], [6.768, 0.643, 12.321], [6.087, 2.085, 12.072], [0.181, 9.799, 12.938], [0.245, 10.005, 6.442], [3.672, 2.654, 23.223], [4.645, 2.446, 19.627], [4.003, 8.23, 17.698], [1.23, 2.653, 23.284], [9.219, 1.054, 19.129], [2.38, 4.403, 22.858], [8.88, 7.902, 21.269], [0.843, 9.616, 17.672], [-0.209, 6.152, 21.759], [8.92, 9.658, 23.22], [3.767, 0.712, 17.829], [9.654, 6.414, 16.997], [7.708, 10.054, 14.584], [5.168, 9.964, 19.665], [10.288, 1.64, 13.1], [8.92, 2.657, 23.222], [6.478, 2.655, 23.276], [2.379, 0.902, 22.857], [6.16, 0.905, 21.458], [6.076, 4.478, 18.506], [7.626, 4.404, 22.851], [4.013, 4.385, 18.948], [1.23, 9.651, 23.282], [-0.207, 2.654, 21.753], [8.882, 0.911, 21.266], [0.793, 4.461, 18.838], [2.706, 1.16, 19.412], [4.751, 6.374, 19.536], [2.341, 5.697, 19.286], [9.599, 9.148, 16.921], [2.379, 7.901, 22.859], [5.824, 2.311, 17.016], [2.71, 5.248, 15.405], [5.041, 6.155, 21.749], [6.155, 4.405, 21.46], [7.626, 7.904, 22.851], [7.448, 8.308, 18.226], [5.912, 1.036, 18.614], [3.632, 0.905, 21.272], [3.348, 1.056, 14.898], [6.479, 6.155, 23.275], [3.672, 9.657, 23.229], [9.313, 7.532, 18.679], [3.631, 7.909, 21.272], [2.872, 7.676, 19.302], [7.629, 0.905, 22.849], [0.908, 0.904, 21.468], [-0.205, 9.652, 21.753], [2.578, 9.783, 16.214], [7.912, 4.112, 19.393], [2.276, 3.118, 19.056], [5.042, 2.654, 21.75], [7.384, 2.182, 19.606], [9.503, 3.087, 11.35], [10.007, 2.938, 19.652], [0.906, 4.405, 21.472], [1.232, 6.152, 23.29], [3.675, 6.155, 23.226], [2.248, 9.671, 19.352], [6.48, 9.655, 23.277], [8.729, 4.572, 13.408], [0.696, 1.019, 18.307], [8.877, 4.41, 21.267], [3.628, 4.409, 21.269], [8.92, 6.154, 23.231], [9.896, 9.616, 19.519], [0.908, 7.899, 21.47], [6.199, 6.705, 18.074], [5.041, 9.656, 21.754], [7.604, 9.47, 16.472], [7.825, 0.5, 17.824], [6.157, 7.906, 21.46], [5.291, 7.095, 13.462], [10.31, 2.084, 11.787], [0.274, 5.939, 16.39], [7.756, 6.162, 19.18], [7.281, 3.313, 14.82], [6.776, 6.268, 14.101], [2.838, 3.594, 14.276], [1.012, 0.416, 14.824], [0.338, 0.474, 13.588], [8.249, 8.947, 12.282], [10.182, 5.91, 19.687], [3.728, 4.904, 17.052], [7.665, 3.736, 13.601], [8.484, 3.612, 17.563], [6.928, 3.591, 16.584], [1.061, 6.449, 15.401], [2.305, 0.286, 15.236], [6.727, 6.484, 15.428], [1.033, 7.763, 18.346], [3.962, 6.553, 14.573], [6.615, 5.507, 16.374]]}, "run_times": ["melt and quench of 2 cells with the learned potential PET-MAD, 64 runs (165 atoms): 2,406 to 5,073 s each on 4 vCPUs (AMD EPYC, Intel Xeon).", "r²SCAN relaxation, 128 runs (165 atoms): 118 to 1,093 s each on 16 vCPUs (AMD EPYC, Intel Xeon).", "HSE06 single point, 4 runs (165 atoms): 463 to 652 s each on 16 vCPUs (AMD EPYC, Intel Xeon)."]}